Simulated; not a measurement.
{"material": "amorphous C₄₃B₃₈Si₁₉ at 2.527 g/cm³", "nominal_atomic_percent": {"B": 38.0, "C": 43.0, "Si": 19.0}, "how_its_cells_were_made": "Learned potentials (NEPs) cooled 6 melts of about 100 atoms (starting temperature 3200 to 3600 K) at 7 to 30 K/ps, at the stated density. Of several coolings of each, the amorphous one of lowest energy was annealed by the learned potential PET-MAD. The amorphous ones were 6 from the NEP fitted to PBEsol. VASP, in r²SCAN+rVV10 without spin, then relaxed each glass's atoms at 0 K. Springs hindered gas molecules from forming while it was hot. The density is an input. So fast a quench leaves far more dangling bonds than a real film has, and the composition may really crystallise or unmix.", "cell": "Number 6 of 6. One cell's values scatter about the glass's.", "atoms_in_the_cell": {"B": 38, "C": 43, "Si": 19}, "structure": {"method": "A learned potential's quench, last relaxed in r²SCAN+rVV10 by our DFT code.", "cubic_cell_side_angstrom": 9.865, "positions_angstrom": {"B": [[7.28, 7.87, 8.01], [0.92, 5.15, 6.29], [6.18, 3.26, 9.54], [5.45, 6.62, 2.75], [4.54, 4.15, 0.39], [3.73, 7.57, 5.53], [0.01, 8.2, 8.28], [8.51, 5.15, 5.92], [2.63, 4.49, 8.34], [1.17, 3.47, 4.12], [7.64, 7.98, 2.43], [8.07, 9.55, 6.98], [2.86, 8.46, 3.2], [5.05, 5.27, 3.49], [1.08, 1.52, 2.25], [4.27, 5.55, 6.42], [1.94, 8.82, 1.94], [7.91, 3.1, 4.27], [2.73, 7.57, 0.92], [2.07, 6.83, 7.55], [5.58, 9.69, 6.99], [4.27, 9.33, 3.32], [5.1, 0.59, 2.3], [5.39, 8.29, 0.94], [6.73, 5.57, 7.32], [6.46, 3.0, 2.19], [0.09, 0.29, 5.68], [7.32, 9.79, 4.72], [9.41, 1.95, 9.78], [4.36, 7.58, 3.72], [1.97, 8.41, 4.74], [8.01, 1.08, 2.19], [9.4, 9.57, 0.72], [1.32, 9.26, 0.46], [6.31, 5.08, 4.77], [2.86, 4.97, 0.63], [4.68, 8.87, 4.88], [9.63, 7.61, 6.03]], "C": [[5.33, 2.07, 2.92], [6.82, 9.41, 7.95], [6.47, 6.56, 8.55], [0.61, 2.43, 0.99], [5.47, 0.07, 0.83], [1.38, 5.37, 7.83], [3.6, 6.85, 6.97], [2.05, 6.2, 1.29], [5.75, 5.36, 6.14], [9.06, 7.21, 2.66], [2.23, 0.44, 9.56], [3.32, 3.46, 1.07], [2.65, 2.94, 8.21], [5.87, 9.74, 5.41], [7.85, 4.67, 4.56], [4.11, 2.33, 5.73], [6.43, 7.27, 1.66], [0.6, 4.56, 3.17], [3.67, 4.55, 3.7], [4.19, 0.18, 7.71], [8.38, 0.64, 5.72], [1.89, 2.15, 3.49], [7.78, 9.57, 3.14], [7.65, 2.12, 5.53], [8.93, 5.23, 0.47], [8.37, 0.9, 0.55], [8.7, 8.11, 7.24], [1.41, 3.82, 5.64], [7.98, 2.68, 2.67], [9.42, 2.68, 8.33], [1.44, 8.16, 7.71], [8.08, 4.74, 7.32], [9.74, 6.13, 5.61], [6.12, 4.05, 0.9], [3.85, 5.1, 9.25], [3.13, 9.52, 4.53], [4.05, 7.89, 0.17], [1.31, 0.99, 6.39], [2.72, 7.13, 4.18], [0.72, 9.82, 1.97], [0.0, 8.31, 9.85], [0.44, 8.75, 5.04], [6.17, 2.35, 8.41]], "Si": [[9.45, 3.79, 1.78], [5.67, 1.72, 4.86], [3.35, 4.04, 5.51], [0.09, 6.69, 1.06], [2.25, 9.78, 7.66], [3.99, 9.66, 9.53], [1.14, 2.62, 7.15], [2.58, 1.31, 5.03], [7.05, 5.81, 0.43], [6.76, 0.64, 9.45], [2.22, 2.32, 0.05], [9.47, 4.68, 8.58], [2.22, 5.59, 3.11], [4.27, 2.05, 7.58], [9.23, 5.74, 3.87], [4.54, 6.73, 8.63], [3.57, 2.95, 2.8], [7.76, 2.89, 7.3], [9.54, 8.86, 3.34]]}}, "density": {"method": "It's an input.", "g_per_cm3": 2.53}, "pressure": {"method": "The static pressure at that density, in r²SCAN+rVV10 by our DFT code.", "known_error": "It was within 1.5 GPa of VASP's in 19 films. It depends on the quench, and isn't a prediction of a deposited film's stress.", "gpa": -7.2}, "thermal_conductivity": {"method": "Calculated by the harmonic theory of Allen and Feldman, in r²SCAN+rVV10 without spin, by our plane-wave PAW DFT code. That relaxed the cell's atoms again at its volume, to 0.003 eV/Å, and found its force constants by perturbation theory, at 500 eV and the k-point (¼, ¼, ¼). They were interpolated to 4×4×4 wavevectors, with the long-ranged forces of the Born charges. A mode's diffusivity sums its couplings to the others by the heat flux, and we gave that sum's delta function a Gaussian's standard deviation of 2.1 meV, which is four spacings of the lower half of the modes. The modes have Bose–Einstein statistics, and the structure is frozen at every temperature. Anharmonicity, the long free paths of sound waves, any electrons' heat and a film's interfaces are left out.", "known_error": "It failed its check, and can read far too low. For 17 films of silicon nitride, silicon and carbon at room temperature, it gave a median 0.7 of the measured value, and 0.4 to 1.0 for eight in ten. It told them apart no better than one constant does. Hydrogenated silicon came out at a third of the measured value, and a bulk diamond-like carbon at under a tenth. Three carbon films read 0.8 to 1.5 at room temperature, and 0.4 to 0.9 at 100 K.", "cautions": ["Some of these results are doubtful; see the notes after them."], "at_300_k_w_per_m_k": 1.6, "along_x_y_and_z_at_300_k_w_per_m_k": [1.55, 1.56, 1.68], "by_temperature_w_per_m_k": {"100 K": 0.55, "150 K": 0.919, "200 K": 1.21, "250 K": 1.43, "300 K": 1.6, "400 K": 1.81, "500 K": 1.94, "600 K": 2.02}, "notes_on_the_results": {"cautions": ["In this cell, halving or doubling the Gaussian changes the value at 300 K by 16%.", "In this cell, halving or doubling the Gaussian changes the value at 100 K by 36%."]}}, "dielectric_response": {"method": "Perturbation theory in r²SCAN+rVV10 by our DFT code, on a shifted 2×2×2 mesh, with the ions' part from the harmonic modes at Γ. One soft mode can dominate that part in a cell.", "known_error": "These weren't checked against measurements, and defect levels in a quenched cell's gap can inflate them. In 16 cells the electronic constant was a median 7% above that of a method in VASP, and the static one 11%.", "electronic_dielectric_constant": 8.82, "static_dielectric_constant": 12.4, "mean_born_charges_e": {"B": 1.33, "C": -2.39, "Si": 2.76}}, "run_times": ["r²SCAN+rVV10 relaxation, perturbation theory with a field and Allen–Feldman sums in our DFT code (100 atoms): 445 s on 16 vCPUs (AMD EPYC)."]}